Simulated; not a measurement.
{"formula": "BaAgPS4", "space_group": "I-4", "property": "piezoelectric response", "method": {"name": "r²SCAN+rVV10, from the Berry phases and stresses of strained cells, the Born charges and the vibrations at Γ, at 0 K, with the response to a field in r²SCAN", "program": "dft", "known_error": "In our tests of r²SCAN on three crystals like wurtzite, d₃₃ was 2 to 20% from the measured one, and a soft crystal's coefficients, or those whose electrons' and atoms' parts largely cancel, can be much further off."}, "notes": ["The remaining notes are on the crystal's structure and ground state.", "r²SCAN+rVV10 puts Cu's and Ag's filled d levels too high, so such a compound's gap is typically 0.6 to 1.1 eV too narrow, and can close."], "values": {"largest_longitudinal_e_C_per_m2": null, "largest_longitudinal_d_pC_per_N": null, "largest_shear_d_pC_per_N": null, "size_of_hydrostatic_d_pC_per_N": null, "largest_longitudinal_g_mV_m_per_N": null, "largest_thickness_coupling_k2_percent": null, "largest_shear_thickness_coupling_k2_percent": null, "largest_clamped_film_e31f_C_per_m2": null, "largest_harvesting_figure_GPa": null, "e_C_per_m2": null, "d_pC_per_N": null}, "structure": {"cell": {"a": 7.211, "c": 7.56}, "sites": [["Ag", "2a", 0, 0, 0], ["Ba", "2b", 0, 0, 0.5], ["P", "2c", 0, 0.5, 0.25], ["S", "8g", 0.1394, 0.295, 0.1162]], "relaxed_in": "r²SCAN+rVV10", "starting_structure": "a calculated one from the Alexandria database"}, "ground_state": {"method": "r²SCAN+rVV10", "program": "dft", "energy_above_hull_meV_per_atom": 140, "magnetic_order": "none"}, "notes_on_the_results": {"notes": ["No reliable coefficients were found. A vibration at Γ is imaginary, at 44i cm⁻¹, so in r²SCAN+rVV10 the crystal would distort, unless zero-point motion or heat holds it. The response to a strain is given only at a minimum. That vibration's kinetic energy is 87% S."]}, "run_times": {"this_property": ["r²SCAN+rVV10 finite-difference Γ-point phonons with their ground state (7 atoms, 72 k-points): 46 s on 16 vCPUs (Intel Xeon).", "r²SCAN DFPT permittivity and Born charges with their ground state (7 atoms, 72 k-points, further k-points of its own for the field's response): 15 s on 16 vCPUs (Intel Xeon).", "Together these used 16 vCPU-minutes."]}}